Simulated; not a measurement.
{"formula": "Y2Be2FeSi2O10", "space_group": "P2_1/c", "property": "refractive index and optical absorption", "method": {"name": "r²SCAN+U by independent particles, moved to HSE06's gap, without excitons, local fields, phonons or spin–orbit coupling", "program": "dft", "known_error": "We have no test on magnets, and in our tests on 54 other crystals with direct gaps over 1.2 eV, it missed the refractive index measured below the gap by 3% on average."}, "notes": ["In a magnet one shift for all transitions is crude, and those within an ion's own shell, which colour many such crystals, are missing.", "The onsets share the error of HSE06's gap. In our tests on 44 magnetic insulators of 3d metals, HSE06 missed the measured gap, mostly an edge of absorption, by 0.7 eV on average, and was usually too wide.", "The remaining notes are on the crystal's structure and ground state.", "In our tests on oxides, the gap in r²SCAN with a U missed measured ones by 0.5 eV on average, and was about as often too wide as too narrow.", "r²SCAN+U can choose the wrong magnetic order, or give one to a crystal that really has none."], "caution": "The crystal's structure or ground state is in some doubt; see the notes after the results.", "values": {"refractive_index_at_long_wavelengths": 1.81, "electronic_permittivity": 3.29, "refractive_index_at_589_nm": 1.83, "refractive_index_at_589_nm_by_polarisation": {"at 4° from a": 1.81, "along b": 1.84, "nearly perpendicular to the ab plane": 1.85}, "birefringence_at_long_wavelengths": 0.037, "birefringence_at_589_nm": 0.04, "abbe_number": 55, "onset_of_direct_absorption_at_1_per_μm_eV": 5.54, "onset_above_band_gap_eV": 1.32, "onset_of_direct_absorption_at_10_per_μm_eV": 6.59, "direct_absorption_at_589_nm_per_μm": 0, "efficiency_of_an_ideal_solar_cell_0.5_μm_thick_by_direct_absorption_percent": 0.0}, "structure": {"cell": {"a": 4.747, "b": 7.499, "c": 9.944, "beta": 90.61}, "sites": [["Y", "4e", 0.0011, 0.1071, 0.6714], ["Be", "4e", 0.4648, 0.5867, 0.3346], ["Fe", "2a", 0, 0, 0], ["Si", "4e", 0.4814, 0.2201, 0.4222], ["O", "4e", 0.2013, 0.0874, 0.1674], ["O", "4e", 0.2389, 0.0851, 0.4706], ["O", "4e", 0.3079, 0.6521, 0.1954], ["O", "4e", 0.3143, 0.1073, 0.8579], ["O", "4e", 0.324, 0.7133, 0.4506]], "relaxed_in": "r²SCAN+U (U = 2.5 eV on Fe)", "starting_structure": "a calculated one from the Materials Project"}, "ground_state": {"method": "r²SCAN+U", "program": "dft", "energy_above_hull_meV_per_atom": 0, "magnetic_order": "antiferromagnetic", "kind_of_order_is_decided_in_this_method": false}, "notes_on_the_results": {"notes": ["Every transition is moved up by 0.59 eV, which makes the least direct gap 4.23 eV, as in HSE06. That is also its band gap, to within 0.02 eV.", "The transition across r²SCAN+U's least direct gap, at Γ, is forbidden or nearly so: its Kane energy 2|p|²/m is under 0.01 eV. The first transition at that point whose mean Kane energy is 1 eV or more lies 2.24 eV higher.", "Direct absorption that is under 1 per μm, but can still matter in a thick piece, begins at the least direct gap of 4.23 eV.", "Some polarisation reaches 1 per μm at 5.48 eV, and at 6.35 eV all of them do, a spread of 0.87 eV. The first polarisation lies at 9° from c and the last along a, 79° apart. In between, the strongest absorption falls back to 0.77 per μm, at 5.72 eV.", "Up to 11 eV, the mean ε₂, smoothed, has a peak of 4.4 at 10.2 eV.", "The remaining notes are on the crystal's structure and ground state.", "The magnetic order is undecided, since the lowest states are too close to rank with confidence.", "The gap depends on the order: in r²SCAN+U and on the same k-points, another state, with a net moment of 4.0 μB per formula unit, has a gap that is 0.09 eV narrower."]}, "run_times": {"this_property": ["HSE06 single point with band energies (34 atoms, 16 k-points, bands at 4 k-points, spin-polarised): 94 s on 16 vCPUs (AMD EPYC).", "r²SCAN+U single point with independent-particle optics, 2 runs (34 atoms, 108 k-points, spin-polarised): 2.0 min (1 k-point for the optics, 83 empty bands) and 27 min (115 empty bands) on 16 vCPUs (AMD EPYC).", "Together these used 8.3 vCPU-hours."]}}